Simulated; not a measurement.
{"formula": "Zr2CoPdZn", "space_group": "P2_1/m", "property": "magnetic ground state among collinear orders", "method": {"name": "r²SCAN", "program": "dft", "known_error": "On metals of V to Ni other than oxides and halides in our tests, it told rightly whether a magnet has a net moment or is an antiferromagnet in 82 of 96, made strong magnets' net moments 14% too large on average, and gave moments to 13 of 22 that have no magnetic order. Its competing phases and elements may have used any of our builds. Put on one zero, their energies agreed within 0.13 meV per atom in nine of ten, but about one magnetic run in fifty ended in another state."}, "notes": ["The moments are spins alone, and a site's is that within a sphere whose radius is about 0.4 of its atom's shortest bond.", "A label such as Zr2 counts that element's sites, in the structure's order.", "r²SCAN puts the magnetic metals Cr, Fe and Co too low in energy beside many of their compounds, so one that has been made can seem unstable, most of all where that element is among its competing phases.", "Plain r²SCAN's moments in the antiferromagnetic metals that we tested were about right where the measured ones are large, but 1 to 2 μB too high where those are about 2 μB or less. Plain r²SCAN also gives moments, small or large, to many metals that have no magnetic order."], "caution": "Some of these results are doubtful; see the notes after them.", "values": {"magnetic_order": "antiferromagnetic", "kind_of_order_is_decided_in_this_method": false, "net_moment_μB_per_formula_unit": 0.0, "site_moments_μB": {"Zr2": [0.05, -0.05], "Co": [0.43, -0.43]}, "list_of_orders": [{"order": "the ground state's order (spins opposed in all of the Co–Co pairs at 2.53 Å, none at 6.17 Å and all at 6.43 Å)", "energy_meV_per_magnetic_atom": -0.9}, {"order": "no moments", "energy_meV_per_magnetic_atom": 0}]}, "structure": {"cell": {"a": 6.301, "b": 4.021, "c": 7.112, "beta": 109.89}, "sites": [["Zr", "2e", 0.0291, 0.25, 0.2156], ["Zr", "2e", 0.6432, 0.25, 0.388], ["Co", "2e", 0.091, 0.25, 0.6049], ["Pd", "2e", 0.6799, 0.25, 0.8036], ["Zn", "2e", 0.3459, 0.25, 0.949]], "relaxed_in": "r²SCAN", "starting_structure": "a calculated one from the Alexandria database"}, "ground_state": {"method": "r²SCAN", "program": "dft", "energy_above_hull_meV_per_atom": 69}, "notes_on_the_results": {"notes": ["By their coarse meshes of k-points, the list's energies can be several meV off.", "The magnetic order is undecided, since the lowest states are too close to rank with confidence. The values are for one of them. Spins are opposed in all of the Co–Co pairs at 2.53 Å. The spins form alternating (120) layers, 1.9 Å apart. DFT often gives a metal weak moments that the real one lacks, so this one's may not be real.", "This is the lowest state found from 14 collinear starts. The list's distances and energies, per Co, are from rougher runs with fewer k-points, on the structure relaxed from parallel spins. With the full k-points, and relaxed only where that promised a gain, this state lies 1.1 meV per Co below the state without moments. Relaxing this order promised next to no gain, so its structure is the one to which the parallel start relaxed."]}}